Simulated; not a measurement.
{"fragment": "Al(C2H5)F", "formula": "AlC2H5F", "face": "Ni₂Al₃(10-11)", "about": "Part of a network of reactions for the thermal atomic layer deposition of Ni2Al3 on itself. The slab was cut from the crystal at rev-vdW-DF2's lattice (a = 4.023, c = 4.895 Å), and is 8.5 Å thick, with its lowest 56% of atoms held and Al outermost. In rev-vdW-DF2 it had the lowest surface energy of 27 endings of 9 low-index faces that aren't polar, each in its smallest cell, at chemical potentials midway between those of the film's equilibria with its two neighbouring solids. In rev-vdW-DF2's tests of this slab with Cl, CO and an adatom, a finer k-mesh than the energies' moved an energy of adsorption by up to 0.01 eV (0.9%), a wider cell (where the site was the same) by 0.01 eV (0.9%), and more held layers by 0.04 eV (2.9%), where the percentages are of those energies' mean size.", "method": "Plane-wave PAW DFT. rev-vdW-DF2 made the structures and vibrations, from starts that learned potentials proposed, and r²SCAN+rVV10, optB88-vdW and RPBE are single points on those structures. optB88-vdW is close kin to rev-vdW-DF2, so their agreement shows little, and RPBE has no dispersion, so it binds large fragments too weakly. A star marks what is adsorbed. Each fragment is alone in its cell on a clean face, where a film that grows is crowded and rough. Energies are electronic, with no zero-point energy unless they say so. The slab is Al60Ni30, with its lowest 50 atoms held, in a cell of 1.21 nm² by 27.5 Å, with a dipole correction. Its k-mesh is 2×2 shifted for structures and 3×3 for energies, which are extrapolated from a Gaussian smearing of 0.2 eV. Each energy had a search for lower electronic states. rev-vdW-DF2's also tested for a magnet, and the other methods have spin only where it found one. Free molecules and solids were relaxed in rev-vdW-DF2 too, in cells and meshes of their own, and each method has one cutoff for them and the slab. Atoms count as bonded within 1.22 times the sum of their covalent radii plus 0.1 Å, and hollows of different stacking aren't told apart. Wavenumbers are with the slab held still, so by the reduced mass the stretch of a bond to one of its atoms is too low, by up to about half where that atom is much the lighter.", "search": "The learned potential PET-MAD relaxed 112 starts, which were made by docking it at random sites. It then tried 64 changes to the lowest. Another learned potential relaxed 144 more starts. DFT relaxed 4 of the proposed structures.", "known_errors": ["Against 9 binding energies of H, O and small molecules on Ru, Rh and Ir, derived from measurements, the mean absolute error was 0.33 eV (29% of the mean size) in rev-vdW-DF2, 0.49 (43%) in r²SCAN+rVV10, 0.33 (29%) in optB88-vdW and 0.29 (25%) in RPBE. In rev-vdW-DF2, all of them were too strong. RPBE's error is mostly that of NH₃ and two alkanes, which it binds too weakly or not at all. In rev-vdW-DF2, 7 differences between them of over 0.2 eV (0.61 on average) were 25% off, and 100% had the right sign. So rev-vdW-DF2 missed our pass mark (0.2 eV and 25%, with differences under 50% off and 85% right in sign). Trends between faces are barely tested. No measured case had a halogen, a precursor or a large ligand, or was on Mo or a compound.", "In all 26 whole reactions that were checked against tabulated enthalpies (of metal halides, carbonyls and RuO₄), all four methods put the way from the gaseous precursor to the film too far uphill, by a mean 1.6 to 1.9 eV a molecule (47% to 57% of the mean size). Their spread doesn't show this error, and how it's shared among the steps is unknown.", "A random 75 early fragments were searched again, about three times as hard and from another seed. In rev-vdW-DF2 that found a state over 0.1 eV lower (3% of a mean formation energy) in 6 of them, by at most 0.8 eV. The larger ones among them had had about 50 to 65 starts on PET-MAD, where later ones have 112."], "first_starts_that_became_something_else_on_PET-MAD": {"AlF* + C2H5*": 4, "Al(C2H5)* + F*": 1}, "formation_energy_eV": {"reaction": "Al(solid) + 2 CH4(g) + HF(g) → Al(C2H5)F* + 2 H2(g)", "rev-vdW-DF2": -1.13, "r²SCAN+rVV10": -1.15, "optB88-vdW": -1.38, "RPBE": -0.47, "range": "0.91 eV, 88% of their mean size (0.25 eV without RPBE)", "signs": "agree"}, "in_rev-vdW-DF2": {"bonded": "Al to 4 Al; F to 1 Al", "bonds_to_the_slab_Å": {"Al1–Al(s)": [2.69, 2.74, 2.75, 2.77], "F9–Al(s)": [1.85]}, "own_bonds_Å": {"Al1–C2": 1.98, "C2–H3": 1.1, "C2–H4": 1.1, "C2–C5": 1.53, "C5–H6": 1.1, "C5–H7": 1.1, "C5–H8": 1.1, "Al1–F9": 1.9}, "bader_charge_e": -0.47, "bader_charges_e": {"Al1": 1.2, "C2": -0.65, "H3": -0.01, "H4": -0.01, "C5": 0.03, "H6": -0.03, "H7": -0.03, "H8": -0.01, "F9": -0.98}, "work_function_eV": {"clean": 3.87, "with_it": 4.03}, "largest_move_of_a_slab_atom_Å": 0.3, "poses_and_their_eV_above_it_on_the_structures_mesh": [["Al to 4 Al; F to 1 Al", 0.0], ["Al to 4 Al; F to 1 Al", 0.02]], "structure_Å": "Al1 0.00 0.00 1.99; C2 -0.27 -0.43 3.90; H3 -0.77 0.44 4.38; H4 0.72 -0.52 4.38; C5 -1.10 -1.70 4.11; H6 -0.61 -2.58 3.66; H7 -2.10 -1.63 3.65; H8 -1.25 -1.93 5.18; F9 0.98 1.63 1.95; Al(s) -1.68 1.00 0.07; Al(s) 1.69 -1.01 0.07; Al(s) 1.05 1.74 0.10; Al(s) -0.95 -1.60 0.05"}, "run_times": ["a search for a fragment's poses with the learned potential PET-MAD (99 atoms): 536 s on 16 vCPUs (AMD EPYC).", "relaxations with a learned potential, and not DFT (99 atoms): 20 s on one shared H100.", "rev-vdW-DF2 relaxation of a slab, 5 runs (90 to 99 atoms): 31 to 328 s each on 16 vCPUs (AMD EPYC, Intel Xeon).", "rev-vdW-DF2 single point on a slab, with a search for lower electronic states, 3 runs (90 to 99 atoms): 22 to 1,182 s each on 16 vCPUs (AMD EPYC, Intel Xeon).", "r²SCAN+rVV10 single point on a slab, with a search for lower electronic states, 2 runs (90 to 99 atoms): 183 to 209 s each on 16 vCPUs (AMD EPYC, Intel Xeon).", "optB88-vdW single point on a slab, with a search for lower electronic states, 2 runs (90 to 99 atoms): 56 to 123 s each on 16 vCPUs (AMD EPYC, Intel Xeon).", "RPBE single point on a slab, with a search for lower electronic states, 2 runs (90 to 99 atoms): 92 to 205 s each on 16 vCPUs (Intel Xeon).", "rev-vdW-DF2 force constants of an adsorbate by finite differences in the DFT code, 2 runs (99 atoms): 693 to 1,528 s each on 16 vCPUs (Intel Xeon)."]}